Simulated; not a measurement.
{"formula": "ZnMoTeO6", "space_group": "P2_12_12", "property": "doping limits", "method": {"name": "r²SCAN+rVV10 supercells of the charged native defects, at one k-point, corrected for their size, and set against HSE06's band edges", "program": "VASP 6.6.1, with our DFT code for the band edges and the permittivity, and pydefect 0.10.1 for the correction", "known_error": "Where two crystals' limits differed by 0.75 eV or more, the one with the lower value had reached the higher measured carrier density in 26 of 26 p-type pairs, mostly against three oxides, and 36 of 47 n-type ones, and in wide gaps the limits can be too hopeful by 0.7 eV or more."}, "notes": ["The limits are from vacancies of Zn, Mo, Te and O; interstitial Zn, Mo, Te and O; the antisites O on Zn, O on Te, O on Mo, Zn on O, Te on O, Te on Zn, Mo on O, Mo on Zn, Mo on Te, Zn on Te, Zn on Mo and Te on Mo. Net charges are in brackets, with any spin. With its electrons paired, each is taken at its usual charges, or, if it has none, at growing charges of both signs, up to one that is too great for it, and beyond 4 only as far as its ions' full charges lead. Unpaired electrons are tried where one of those states has a level for them. A listed state needn't be the defect's stable one anywhere in the gap, and at a high charge may include carriers that the host traps beside it. The supercell has 72 atoms, and its images lie 10.3 Å apart. There, at one mean-value k-point, away from Γ, VASP relaxed 202 defect structures with PBEsol, and then, with r²SCAN+rVV10, each defect's best at each charge that it held. A relaxation stops, often at its first step in the second functional, once it is predicted to gain under 4 meV more in the first or 8 meV in the second, and that gain is counted. One that runs out of steps may have up to 50 meV left. The size correction (after Kumagai and Oba) uses a static permittivity of 7 to 23 by axis.", "A limit is the Fermi level at which the first of these native defects costs nothing, and says nothing of whether a dopant dissolves or is shallow.", "The remaining notes are on the crystal's structure and ground state.", "In a wide-gap oxide of Ti, V, Nb, Ta, Mo or W, the gap in r²SCAN+rVV10 is typically 0 to 15% below the measured edge of absorption, by our tests."], "structure": {"cell": {"a": 5.019, "b": 5.241, "c": 8.812}, "sites": [["Zn", "2a", 0, 0, 0.0237], ["Mo", "2b", 0, 0.5, 0.6892], ["Te", "2b", 0, 0.5, 0.2478], ["O", "4c", 0.1523, 0.2845, 0.5721], ["O", "4c", 0.2238, 0.6745, 0.1072], ["O", "4c", 0.2367, 0.1772, 0.2068]], "relaxed_in": "r²SCAN+rVV10", "starting_structure": "a measured one from the Crystallography Open Database"}, "values": {"host_band_gap_eV": 4.13, "p_type_limit_above_valence_band_eV": 1.34, "n_type_limit_below_conduction_band_eV": 0.81, "growth_for_these_limits": "the best for each doping"}, "ground_state": {"method": "r²SCAN+rVV10", "program": "our DFT code", "energy_above_hull_meV_per_atom": 13, "magnetic_order": "none"}, "notes_on_the_results": {"notes": ["Aligned by the mean electrostatic potential, HSE06's valence-band top lies 0.55 eV below r²SCAN+rVV10's, and its conduction-band bottom 0.33 eV above r²SCAN+rVV10's, whose gap is 3.25 eV with the supercell's settings. These values leave out spin–orbit coupling, which narrows the ground state's gap by 0.03 eV. HSE06 can make a gap this wide too narrow, and both limits too hopeful. In our tests the limits were up to 0.7 eV too hopeful in main-group oxides and nitrides, and the gaps fell shortest in salts, while those of titanates and a tantalate were about right. The chemical potentials are bounded by the crystal's competing phases, calculated in our DFT code with r²SCAN+rVV10 at 0 K, and by O₂ at 1000 K and 1 bar, with free energies from CODATA and the NIST-JANAF tables. Any lower form of its own formula is ignored. These energies put the crystal 13 meV per atom above its competing phases of other formulas, which is within the functional's error, so it is taken as level with them, which narrows the chemical potentials' range or fixes them.", "p-type limit: 1.34 eV, counted from the valence-band top into the gap. With the Fermi level there, Te on Zn (2+) costs nothing. This is with chemical potentials, counted from the elements at 0 K, of −2.48 eV for Zn, −5.29 eV for Mo, −1.16 eV for Te and −1.10 eV for O, in equilibrium with O₂ gas at 1000 K and 1 bar, solid TeO₂ from the Materials Project, solid ZnMoO₄ from the Materials Project and solid Zn₂Te₃O₈ from the Materials Project.", "In that growth, with the Fermi level at the valence-band top, the formation energies, in the order in which the donors would pin it, are −2.69 eV for Te on Zn (2+), −5.12 eV for Mo on Zn (4+), −2.56 eV for the O vacancy (2+), −4.95 eV for Te on Zn (4+), −3.51 eV for Mo on Zn (3+, spin 1/2), −3.50 eV for Te on Zn (3+, spin 1/2), −4.47 eV for Zn on O (4+), −5.70 eV for Te on O (6+), −1.66 eV for Mo on Te (2+), −1.63 eV for interstitial Zn (2+), −3.91 eV for Te on O (5+, spin 1/2), −4.56 eV for interstitial Mo (6+), −2.91 eV for interstitial Te (4+), −5.64 eV for Mo on O (8+), −4.79 eV for Mo on O (7+, spin 1/2), −2.03 eV for Zn on O (3+, spin 1/2), −3.31 eV for interstitial Mo (5+, spin 1/2), −3.88 eV for interstitial Te (6+), −2.51 eV for Te on O (4+), −2.82 eV for interstitial Te (5+, spin 1/2), −2.19 eV for Mo on O (6+), −0.56 eV for interstitial Te (3+, spin 1/2), −0.87 eV for Mo on O (5+, spin 1/2), −0.42 eV for Te on O (3+, spin 1/2), 0.43 eV for Mo on O (4+), 0.33 eV for Zn on O (2+), 0.44 eV for Mo on Te (+, spin 1/2), 1.05 eV for Te on O (2+), 0.54 eV for the O vacancy (+, spin 1/2), 2.23 eV for Mo on O (3+, spin 1/2), 1.06 eV for Te on Zn (+, spin 1/2), 1.21 eV for interstitial Zn (+, spin 1/2), 3.80 eV for O on Zn (2+, spin 1), 5.74 eV for O on Mo (3+, spin 1/2), 4.35 eV for Mo on O (2+, spin 1), 5.12 eV for O on Te (2+), 3.01 eV for Zn on O (+, spin 1/2), 3.12 eV for Te on O (+, spin 1/2), 6.27 eV for O on Mo (2+), 4.67 eV for O on Zn (+, spin 1/2), 5.56 eV for O on Te (+, spin 1/2), 6.85 eV for O on Mo (+, spin 1/2) and 7.26 eV for Mo on O (+, spin 1/2). Where a defect costs more at a greater charge, by these energies it never takes that charge with the Fermi level in the gap. For a lower form of interstitial Te (6+), O on Zn (4+), O on Zn (3+), O on Te (4+), a lower form of O on Mo (2+), O on Mo (4+), a lower form of Mo on O (6+), a lower form of Mo on O (8+) and a lower form of Mo on O (5+, spin 1/2) there is only a rough estimate from PBEsol, by which each would pin the Fermi level later. Te on Zn (2+) has 6 O at 2.14 to 2.22 Å, where Zn had 6 O at 2.02 to 2.21 Å.", "n-type limit: 0.81 eV, counted from the conduction-band bottom into the gap. With the Fermi level there, the Zn vacancy (2−) costs nothing. This is with chemical potentials, counted from the elements at 0 K, of −1.90 eV for Zn, −3.55 eV for Mo, 0.00 eV for Te and −1.68 eV for O, in equilibrium with elemental Te, solid TeO₂ from the Materials Project, solid ZnMoO₄ from the Materials Project and solid Zn₂Te₃O₈ from the Materials Project.", "In that growth, with the Fermi level at the conduction-band bottom, the formation energies, in the order in which the acceptors would pin it, are −1.62 eV for the Zn vacancy (2−), −4.26 eV for the Mo vacancy (6−), −2.50 eV for Zn on Mo (4−), −1.96 eV for the Te vacancy (4−), −0.95 eV for Zn on Te (2−), −1.22 eV for O on Zn (4−), −0.54 eV for interstitial O (2−), −0.48 eV for Te on Mo (2−), −1.31 eV for O on Mo (6−), −0.59 eV for Zn on Mo (3−, spin 1/2), −0.26 eV for O on Mo (5−, spin 1/2), 0.19 eV for the Te vacancy (3−, spin 1/2), 0.55 eV for O on Zn (3−, spin 1/2), 0.81 eV for O on Te (4−), 1.92 eV for O on Mo (4−, spin 1), 1.82 eV for O on Te (3−, spin 1/2), 2.43 eV for Te on O (4−), 2.02 eV for Te on O (3−, spin 1/2), 1.46 eV for O on Zn (2−), 3.75 eV for Zn on O (5−, spin 1/2), 0.85 eV for Te on Mo (−, spin 1/2), 3.56 eV for Zn on O (4−, spin 1), 2.22 eV for Te on O (2−, spin 1), 3.54 eV for Zn on O (3−, spin 3/2), 3.63 eV for O on Mo (3−, spin 1/2), 5.53 eV for Mo on O (4−, spin 1), 1.65 eV for interstitial O (−, spin 1/2), 5.32 eV for Mo on O (3−, spin 3/2), 3.96 eV for O on Te (2−), 4.01 eV for Zn on O (2−, spin 1), 2.06 eV for the Zn vacancy (−, spin 1/2), 2.45 eV for Te on O (−, spin 1/2), 2.47 eV for Zn on Te (−, spin 1/2), 5.16 eV for O on Mo (2−), 5.32 eV for Mo on O (2−), 3.93 eV for O on Zn (−, spin 1/2), 4.84 eV for Zn on O (−, spin 1/2), 5.86 eV for O on Te (−, spin 1/2), 6.16 eV for Mo on O (−, spin 1/2) and 8.68 eV for O on Mo (−, spin 1/2). Where a defect costs more at a greater charge, by these energies it never takes that charge with the Fermi level in the gap. For a lower form of Mo on O (4−, spin 1) there is only a rough estimate from PBEsol, by which it would pin the Fermi level later. Around the Zn vacancy (2−), its 6 nearest O (at first 2.02 to 2.21 Å away) move by up to 0.2 Å outwards.", "O on Te (6−), O on Te (5−), O on Mo (8−), O on Mo (7−) and Mo on O (5−) are left out, since each doesn't hold that charge here, and gives electrons to the conduction band or to distant atoms. Whether a defect holds a charge was tested only in PBEsol or r²SCAN, so a state that is left out might be held with the Fermi level between r²SCAN's band edge and HSE06's. A hole or an electron in a wide orbital that is made of a band's own states is taken to move with that band's edge from r²SCAN to HSE06. The formation energies above include that change, which is 0.33 eV for Te on Zn (+, spin 1/2), 0.55 eV for the Zn vacancy (−, spin 1/2), 0.55 eV for O on Mo (−, spin 1/2) and 0.55 eV for Zn on Te (−, spin 1/2)."]}, "run_times": {"this_property": ["Our DFT code, r²SCAN single point, 2 runs (18 atoms): 11 s (48 k-points) and 30 s (150 k-points) on 4 vCPUs (Intel Xeon 6975P-C).", "Our DFT code, r²SCAN single point with band energies (18 atoms, 48 k-points, bands at 71 k-points): 10 s on 16 vCPUs (AMD EPYC).", "Our DFT code, r²SCAN single point with band energies, 3 runs (18 atoms): from 12 s (48 k-points, bands at 17 k-points) to 40 s (48 k-points, bands at 46 k-points) on 4 vCPUs (Intel Xeon), summing to 71 s.", "Our DFT code, HSE06 single point with band energies (18 atoms, 24 k-points, bands at 7 k-points): 1.7 min on 16 vCPUs (AMD EPYC).", "Our DFT code, r²SCAN DFPT Γ-point phonons, permittivity and Born charges with their ground state (18 atoms, 48 k-points, further k-points of its own for the field's response): 4.5 min on 4 vCPUs (Intel Xeon Platinum 8488C).", "pydefect, finite-size charge corrections, 295 runs: 2 to 4 s each on 4 vCPUs, summing to 12 min.", "Its runs, timed or not, include those on the perfect crystal, and any on an element, but not those behind its hull of competing phases."]}}